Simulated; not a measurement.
{"material": "Cr(110) on ZnTiO₃(0001) (ilmenite structure)", "family": "metal films on oxides and halides", "design": {"metal": "Cr(110)", "substrate": "ZnTiO3(0001)"}, "interface": "Cr(110) on ZnTiO₃(0001) (ilmenite structure)", "metal_structure": "bcc", "model": "A clean film on a clean face, at 0 K. It is strained to a common cell with at least six of its atoms to a layer, and never to a smaller one or a multiple of that, even where the two lattices match, so it usually meets the face at many different sites. The work of adhesion is the work to part them, or twice the metal's surface energy if that is less. The contact angle follows from it by the Young–Dupré equation.", "method": "r²SCAN+rVV10 with PAW at 450 eV, in our DFT code. The learned potential PET-MAD searched for the face's reconstruction and the film's placing, and DFT relaxed the lowest that it found, with the ceramic's lower half held and the film's outer layers rigid. There is no dipole correction. Each material's crystal and surface energy, and an insulator's band edges, were calculated once beforehand, and aren't among this design's timed runs.", "check_against_measurements": {"summary": "The work of adhesion was compared with published wetting, mostly read at second hand (Harding 1970, Ogino 1973, Li 1992, Gladkikh 2015, and others). Nearly all is of liquid drops, whose works were divided by 0.78, the median ratio of the liquids' measured tensions to the calculated surface energies. On 46 pairs, changes were 0.73 J/m² off, against 0.84 for predicting none, but changes of substrate alone were no better than predicting none, and Fe, Co and Ni on silica came out about 1 J/m² too low. So the least change is supported only for a change of metal. A single contact angle, fitted to all pairs, does better, at 0.60. Pairs that reacted in the laboratory were left out, though some are allowed here, such as Ti on MgO. The angle was not scored, and the height and the barrier are unchecked. Three pairs that were found later, on Y₂O₃ and BaTiO₃, were missed by 0.4 to 0.6 J/m², and leave those figures nearly as they are. Only 16 of the listed crystals were compared, so the rest are unchecked, as are films of Sb, Bi and compounds.", "properties": {"work of adhesion": {"bar": "missed, with an error in a change of 0.73 J/m² where at most 0.45 was allowed, and 73% of signs right where 80% were needed", "least_change_taken_as_resolved": "0.8 J/m²"}}, "failed": {"a work of adhesion's change between two substrates": "an error in a change of 0.68 J/m², against a bar of 0.45 and 0.60 for predicting no change"}}, "warnings": ["This method makes chromium far too magnetic, with 2.4 to 2.8 μB inside test films and a lattice constant of 2.945 Å in our DFT code, and 2.7 μB and 2.950 Å for the crystal in VASP, against a measured 0.62 μB and 2.884 Å (as quoted by Harris-Lee et al. 2021, arXiv:2103.02532). Held nonmagnetic, in cells of other strains, its surface energy was a quarter higher, and its work to part about 0.1 J/m² higher on three oxides and 1.0 higher on one nitride. So its values needn't be real chromium's.", "The pair was screened for reactions by a potential with no spin, which can miss this metal's.", "There is no Hubbard U, and no spin unless the metal is a magnet, so electrons that pass to the oxide's cations are poorly described."], "work_of_adhesion_J_per_m2": 1.47, "work_to_part_J_per_m2": 1.47, "work_to_part_before_sides_relax_J_per_m2": 2.24, "work_to_part_by_PET_MAD_J_per_m2": 1.52, "given_back_as_sides_relax_J_per_m2": {"film": 0.4, "ceramic": 0.37}, "contact_angle_degrees": 122, "metal_surface_energy_J_per_m2": 3.13, "ceramic_surface_energy_mean_of_both_faces_J_per_m2": 0.95, "first_layer_above_highest_ceramic_atom_angstrom": 1.85, "first_layer_to_nearest_ceramic_atom": {"Cr–Zn": {"least_angstrom": 2.39, "mean_angstrom": 2.7, "film_atoms": 18, "film_atoms_near_the_least": 11, "near_means_within_angstrom": 0.35}, "Cr–O": {"least_angstrom": 2.02, "mean_angstrom": 2.58, "film_atoms": 18, "film_atoms_near_the_least": 7, "near_means_within_angstrom": 0.35}, "Cr–Ti": {"least_angstrom": 3.31, "mean_angstrom": 3.78, "film_atoms": 18, "film_atoms_near_the_least": 8, "near_means_within_angstrom": 0.35}}, "in_the_top_angstrom_of_a_cell_of_the_bare_face": "1 Zn and 3 O", "area_angstrom2": 110.9, "film_principal_strains": [0.0631, -0.0555], "angle_as_laid_between_film_shortest_in_plane_bond_and_face_shortest_repeat_degrees": 0.0, "k_mesh": [5, 1, 1], "electron_barrier_with_HSE06_edges_eV": 1.02, "ceramic_HSE06_gap_on_its_mesh_eV": 4.86, "barrier_range_over_the_middle_atoms_eV": 0.4, "barrier_definition": "The bulk's HSE06 conduction edge, lined up on the electrostatic potential at the slab's middle atoms, less the slab's r²SCAN+rVV10 Fermi level. The range is the span of those atoms' line-ups. That span is between single sites of a thin, relaxed slab, and isn't the mean's error. In 173 test designs the innermost atoms alone moved the mean by at most about 0.25 eV.", "bulk_HSE06_and_r2SCAN_edges_seconds_on_16_CPUs": 42, "crystals": ["ZnTiO₃ is indexed in R-3, with a = 5.060 Å, c = 13.821 Å, as DFT relaxed it. It started from the Materials Project's entry mp-14142, which PET-MAD relaxed first."], "structure_relaxed_by_PET_MAD": {"cell_angstrom": [[5.06, 0.0, 0.0], [-2.53, 21.909, 0.0], [0.0, 0.0, 26.194]], "elements": ["Zn", "Zn", "Zn", "Zn", "Zn", "O", "O", "O", "O", "O", "O", "O", "O", "O", "O", "O", "O", "O", "O", "O", "Ti", "Ti", "Ti", "Ti", "Ti", "Ti", "Ti", "Ti", "Ti", "Ti", "O", "O", "O", "O", "O", "O", "O", "O", "O", "O", "O", "O", "O", "O", "O", "Zn", "Zn", "Zn", "Zn", "Zn", "Zn", "Zn", "Zn", "Zn", "Zn", "O", "O", "O", "O", "O", "O", "O", "O", "O", "O", "O", "O", "O", "O", "O", "Ti", "Ti", "Ti", "Ti", "Ti", "Ti", "Ti", "Ti", "Ti", "Ti", "O", "O", "O", "O", "O", "O", "O", "O", "O", "O", "O", "O", "O", "O", "O", "Zn", "Zn", "Zn", "Zn", "Zn", "Cr", "Cr", "Cr", "Cr", "Cr", "Cr", "Cr", "Cr", "Cr", "Cr", "Cr", "Cr", "Cr", "Cr", "Cr", "Cr", "Cr", "Cr", "Cr", "Cr", "Cr", "Cr", "Cr", "Cr", "Cr", "Cr", "Cr", "Cr", "Cr", "Cr", "Cr", "Cr", "Cr", "Cr", "Cr", "Cr", "Cr", "Cr", "Cr", "Cr", "Cr", "Cr", "Cr", "Cr", "Cr", "Cr", "Cr", "Cr", "Cr", "Cr", "Cr", "Cr", "Cr", "Cr", "Cr", "Cr", "Cr", "Cr", "Cr", "Cr", "Cr", "Cr", "Cr", "Cr", "Cr", "Cr", "Cr", "Cr", "Cr", "Cr", "Cr", "Cr"], "positions_angstrom": [[0.001, 0.003, 5.5], [2.53, 4.385, 5.5], [0.001, 8.767, 5.5], [2.53, 13.149, 5.5], [0.001, 17.53, 5.5], [0.886, 1.63, 5.746], [3.416, 6.012, 5.746], [0.886, 10.393, 5.746], [-1.644, 14.775, 5.746], [0.886, 19.157, 5.746], [0.681, 4.337, 5.747], [3.211, 8.719, 5.747], [0.681, 13.1, 5.747], [-1.849, 17.482, 5.747], [0.681, 21.864, 5.747], [3.498, 2.807, 5.749], [0.969, 7.189, 5.749], [3.498, 11.571, 5.749], [0.969, 15.952, 5.749], [-1.561, 20.334, 5.749], [2.531, 1.464, 6.578], [0.001, 5.846, 6.578], [2.531, 10.228, 6.578], [0.001, 14.61, 6.578], [2.531, 18.991, 6.578], [-0.0, 2.924, 7.065], [2.53, 7.306, 7.065], [-0.0, 11.687, 7.065], [2.53, 16.069, 7.065], [-0.0, 20.451, 7.065], [1.673, 2.784, 7.934], [4.202, 7.166, 7.934], [1.673, 11.547, 7.934], [-0.857, 15.929, 7.934], [1.673, 20.311, 7.934], [4.108, 1.545, 7.933], [1.578, 5.926, 7.933], [-0.952, 10.308, 7.933], [1.578, 14.69, 7.933], [-0.952, 19.072, 7.933], [1.817, 0.059, 7.935], [4.347, 4.441, 7.935], [1.817, 8.822, 7.935], [-0.713, 13.204, 7.935], [1.817, 17.586, 7.935], [0.0, 0.0, 8.788], [2.53, 4.382, 8.788], [-0.0, 8.764, 8.788], [2.53, 13.145, 8.788], [-0.0, 17.527, 8.788], [2.556, 1.431, 9.432], [0.011, 5.859, 9.432], [2.499, 10.206, 9.475], [-0.04, 14.629, 9.463], [2.564, 19.008, 9.441], [3.351, 3.039, 10.369], [0.914, 7.433, 10.418], [3.225, 11.73, 10.586], [0.834, 16.218, 10.396], [-1.581, 20.555, 10.426], [0.773, 1.401, 10.382], [3.317, 5.785, 10.451], [0.725, 10.213, 10.534], [3.167, 14.51, 10.408], [0.8, 18.92, 10.433], [0.913, 4.324, 10.397], [3.554, 8.694, 10.454], [0.786, 13.063, 10.466], [-1.562, 17.493, 10.424], [1.061, 21.833, 10.383], [-0.027, 2.875, 11.227], [2.577, 7.312, 11.313], [-0.118, 11.691, 11.373], [2.521, 16.111, 11.251], [0.112, 20.465, 11.241], [2.662, 21.913, 11.693], [2.492, 4.383, 11.606], [0.071, 8.707, 11.695], [2.342, 13.24, 11.7], [0.024, 17.516, 11.717], [4.036, 4.008, 12.617], [1.774, 8.578, 12.604], [-1.142, 12.944, 12.698], [1.668, 17.365, 12.648], [-0.717, 21.742, 12.575], [1.459, 3.136, 12.61], [4.182, 7.382, 12.788], [1.254, 12.025, 12.831], [-1.008, 16.192, 12.596], [1.645, 20.642, 12.645], [4.525, 1.49, 12.613], [1.888, 5.921, 12.619], [-0.55, 10.149, 12.848], [1.768, 14.798, 12.624], [-0.539, 19.075, 12.652], [2.613, 1.61, 13.159], [0.024, 5.567, 12.945], [2.495, 10.374, 12.958], [-0.162, 14.567, 13.216], [2.608, 19.024, 12.908], [1.685, 17.784, 14.831], [4.093, 16.364, 14.761], [4.441, 21.134, 14.546], [1.341, 25.806, 14.724], [2.683, 23.341, 14.725], [4.301, 28.01, 14.69], [0.286, 32.899, 15.268], [1.927, 30.684, 14.588], [3.72, 34.962, 14.751], [4.378, 18.635, 14.703], [1.748, 15.468, 14.596], [2.248, 20.776, 14.756], [3.615, 25.395, 14.64], [0.386, 23.153, 15.476], [1.384, 28.455, 14.799], [2.864, 32.844, 14.637], [-0.538, 30.447, 14.708], [1.023, 34.948, 14.718], [3.35, 19.509, 16.59], [5.527, 16.937, 16.612], [1.524, 21.725, 16.721], [2.534, 26.947, 16.62], [4.339, 24.655, 16.706], [0.597, 29.295, 16.673], [1.876, 34.105, 16.686], [3.712, 31.617, 16.622], [-0.067, 36.543, 16.568], [2.966, 17.054, 16.604], [2.44, 36.519, 16.57], [0.823, 19.424, 16.629], [1.948, 24.483, 16.653], [3.857, 21.982, 16.653], [0.018, 26.894, 16.608], [1.329, 31.535, 16.704], [3.16, 29.218, 16.61], [-0.792, 34.206, 16.748], [1.889, 18.296, 18.611], [3.857, 15.862, 18.611], [4.981, 20.73, 18.611], [1.046, 25.599, 18.611], [3.013, 23.165, 18.611], [4.138, 28.034, 18.611], [0.202, 32.902, 18.611], [2.17, 30.468, 18.611], [3.294, 35.336, 18.611], [4.419, 18.296, 18.612], [1.327, 15.862, 18.612], [2.451, 20.73, 18.612], [3.576, 25.599, 18.612], [0.484, 23.165, 18.612], [1.608, 28.033, 18.612], [2.732, 32.902, 18.612], [-0.36, 30.468, 18.612], [0.765, 35.336, 18.612], [3.435, 19.513, 20.694], [5.403, 17.079, 20.694], [1.467, 21.948, 20.694], [2.592, 26.816, 20.694], [4.559, 24.382, 20.694], [0.624, 29.251, 20.694], [1.748, 34.119, 20.694], [3.716, 31.685, 20.694], [-0.219, 36.554, 20.694], [2.873, 17.079, 20.694], [2.311, 36.554, 20.694], [0.905, 19.513, 20.694], [2.03, 24.382, 20.694], [3.997, 21.948, 20.694], [0.062, 26.816, 20.694], [1.186, 31.685, 20.694], [3.154, 29.251, 20.694], [-0.781, 34.119, 20.694]]}, "structure_relaxed_by_DFT": {"cell_angstrom": [[5.06, 0.0, 0.0], [-2.53, 21.909, 0.0], [0.0, 0.0, 26.194]], "elements": ["Zn", "Zn", "Zn", "Zn", "Zn", "O", "O", "O", "O", "O", "O", "O", "O", "O", "O", "O", "O", "O", "O", "O", "Ti", "Ti", "Ti", "Ti", "Ti", "Ti", "Ti", "Ti", "Ti", "Ti", "O", "O", "O", "O", "O", "O", "O", "O", "O", "O", "O", "O", "O", "O", "O", "Zn", "Zn", "Zn", "Zn", "Zn", "Zn", "Zn", "Zn", "Zn", "Zn", "O", "O", "O", "O", "O", "O", "O", "O", "O", "O", "O", "O", "O", "O", "O", "Ti", "Ti", "Ti", "Ti", "Ti", "Ti", "Ti", "Ti", "Ti", "Ti", "O", "O", "O", "O", "O", "O", "O", "O", "O", "O", "O", "O", "O", "O", "O", "Zn", "Zn", "Zn", "Zn", "Zn", "Cr", "Cr", "Cr", "Cr", "Cr", "Cr", "Cr", "Cr", "Cr", "Cr", "Cr", "Cr", "Cr", "Cr", "Cr", "Cr", "Cr", "Cr", "Cr", "Cr", "Cr", "Cr", "Cr", "Cr", "Cr", "Cr", "Cr", "Cr", "Cr", "Cr", "Cr", "Cr", "Cr", "Cr", "Cr", "Cr", "Cr", "Cr", "Cr", "Cr", "Cr", "Cr", "Cr", "Cr", "Cr", "Cr", "Cr", "Cr", "Cr", "Cr", "Cr", "Cr", "Cr", "Cr", "Cr", "Cr", "Cr", "Cr", "Cr", "Cr", "Cr", "Cr", "Cr", "Cr", "Cr", "Cr", "Cr", "Cr", "Cr", "Cr", "Cr", "Cr"], "positions_angstrom": [[0.001, 0.003, 5.5], [2.53, 4.385, 5.5], [0.001, 8.767, 5.5], [2.53, 13.149, 5.5], [0.001, 17.53, 5.5], [0.886, 1.63, 5.746], [3.416, 6.012, 5.746], [0.886, 10.393, 5.746], [-1.644, 14.775, 5.746], [0.886, 19.157, 5.746], [0.681, 4.337, 5.747], [3.211, 8.719, 5.747], [0.681, 13.1, 5.747], [-1.849, 17.482, 5.747], [0.681, 21.864, 5.747], [3.498, 2.807, 5.749], [0.969, 7.189, 5.749], [3.498, 11.571, 5.749], [0.969, 15.952, 5.749], [-1.561, 20.334, 5.749], [2.531, 1.464, 6.578], [0.001, 5.846, 6.578], [2.531, 10.228, 6.578], [0.001, 14.61, 6.578], [2.531, 18.991, 6.578], [-0.0, 2.924, 7.065], [2.53, 7.306, 7.065], [-0.0, 11.687, 7.065], [2.53, 16.069, 7.065], [-0.0, 20.451, 7.065], [1.673, 2.784, 7.934], [4.202, 7.166, 7.934], [1.673, 11.547, 7.934], [-0.857, 15.929, 7.934], [1.673, 20.311, 7.934], [4.108, 1.545, 7.933], [1.578, 5.926, 7.933], [-0.952, 10.308, 7.933], [1.578, 14.69, 7.933], [-0.952, 19.072, 7.933], [1.817, 0.059, 7.935], [4.347, 4.441, 7.935], [1.817, 8.822, 7.935], [-0.713, 13.204, 7.935], [1.817, 17.586, 7.935], [0.0, 0.0, 8.788], [2.53, 4.382, 8.788], [0.0, 8.764, 8.788], [2.53, 13.145, 8.788], [0.0, 17.527, 8.788], [2.524, 1.434, 9.51], [-0.004, 5.866, 9.526], [2.537, 10.206, 9.496], [0.005, 14.603, 9.475], [2.552, 18.953, 9.506], [3.324, 3.041, 10.416], [0.898, 7.434, 10.435], [3.397, 11.797, 10.332], [0.856, 16.204, 10.333], [-1.636, 20.544, 10.404], [0.717, 1.393, 10.401], [3.258, 5.783, 10.465], [0.717, 10.14, 10.359], [3.259, 14.543, 10.304], [0.745, 18.913, 10.382], [0.896, 4.303, 10.416], [3.506, 8.682, 10.43], [0.937, 13.045, 10.298], [-1.527, 17.432, 10.385], [0.985, 21.791, 10.402], [-0.061, 2.889, 11.303], [2.558, 7.328, 11.368], [0.014, 11.692, 11.233], [2.508, 16.039, 11.223], [0.04, 20.383, 11.265], [2.546, 21.872, 11.685], [2.449, 4.416, 11.695], [0.049, 8.773, 11.689], [2.524, 13.148, 11.577], [-0.002, 17.439, 11.706], [4.007, 4.061, 12.684], [1.679, 8.567, 12.676], [-0.965, 12.941, 12.564], [1.662, 17.322, 12.492], [-0.846, 21.678, 12.596], [1.398, 3.164, 12.676], [4.128, 7.506, 12.671], [1.557, 11.833, 12.448], [-0.975, 16.139, 12.656], [1.587, 20.578, 12.674], [4.449, 1.445, 12.61], [1.868, 5.912, 12.692], [-0.525, 10.3, 12.648], [1.825, 14.654, 12.406], [-0.576, 18.981, 12.648], [2.508, 1.579, 13.104], [-0.091, 5.745, 13.08], [2.596, 10.315, 13.044], [0.067, 14.473, 13.17], [2.574, 18.91, 13.076], [1.782, 18.029, 15.266], [3.889, 15.914, 14.882], [4.516, 20.987, 14.469], [1.01, 25.432, 14.949], [2.747, 23.09, 14.971], [4.124, 27.858, 14.974], [0.099, 32.755, 15.391], [1.995, 30.154, 14.91], [3.315, 35.074, 15.262], [4.329, 18.432, 14.999], [1.385, 15.583, 15.139], [1.989, 20.603, 14.949], [3.579, 25.416, 14.893], [0.293, 23.056, 15.429], [1.55, 27.799, 15.362], [2.576, 32.693, 14.784], [-0.545, 30.407, 14.874], [0.828, 35.106, 14.887], [3.315, 19.415, 17.164], [5.311, 16.914, 17.214], [1.326, 21.775, 17.219], [2.534, 26.638, 17.204], [4.417, 24.278, 17.219], [0.504, 29.11, 17.196], [1.679, 33.953, 17.253], [3.567, 31.487, 17.189], [-0.231, 36.398, 17.196], [2.836, 16.924, 17.199], [2.238, 36.395, 17.181], [0.775, 19.366, 17.204], [1.946, 24.264, 17.213], [3.798, 21.784, 17.194], [-0.055, 26.651, 17.215], [1.099, 31.488, 17.183], [3.09, 29.105, 17.194], [-0.865, 33.944, 17.246], [1.791, 18.138, 19.326], [3.759, 15.704, 19.326], [4.883, 20.573, 19.326], [0.948, 25.441, 19.326], [2.915, 23.007, 19.326], [4.04, 27.876, 19.326], [0.104, 32.744, 19.326], [2.072, 30.31, 19.326], [3.196, 35.178, 19.326], [4.321, 18.138, 19.326], [1.229, 15.704, 19.326], [2.353, 20.573, 19.326], [3.478, 25.441, 19.326], [0.386, 23.007, 19.326], [1.51, 27.876, 19.326], [2.634, 32.744, 19.326], [-0.458, 30.31, 19.326], [0.667, 35.178, 19.326], [3.337, 19.356, 21.408], [5.305, 16.921, 21.408], [1.369, 21.79, 21.408], [2.494, 26.658, 21.408], [4.461, 24.224, 21.408], [0.526, 29.093, 21.408], [1.65, 33.961, 21.408], [3.618, 31.527, 21.408], [-0.317, 36.396, 21.408], [2.775, 16.921, 21.408], [2.213, 36.396, 21.408], [0.807, 19.355, 21.408], [1.932, 24.224, 21.408], [3.899, 21.79, 21.408], [-0.036, 26.658, 21.408], [1.088, 31.527, 21.408], [3.056, 29.093, 21.408], [-0.879, 33.961, 21.408]]}, "notes_on_the_results": {"warnings": ["The ceramic's top, from which the height is taken, is at its highest Zn, and 0.39 Å above the bare face's. Of the atoms in its outer 1 Å, 5 of 5 Zn have risen by 0.26 to 0.39 Å, 9 of 15 O have risen by 0.10 to 0.15 Å and 1 of 15 O has sunk by 0.14 Å. The rest have kept their heights within 0.1 Å."]}, "run_times": ["search of a film's placings with PET-MAD (172 atoms): 194 s on 16 vCPUs (AMD EPYC).", "r²SCAN+rVV10 relaxation of a slab in our DFT code (172 atoms): 1,728 s on 60 vCPUs (AMD EPYC).", "r²SCAN+rVV10 relaxation of a slab in our DFT code, 4 runs (72 to 100 atoms): 69 to 658 s each on 16 vCPUs (AMD EPYC, Intel Xeon).", "r²SCAN+rVV10 levels of a slab in our DFT code (172 atoms): 143 s on 60 vCPUs (Intel Xeon)."]}